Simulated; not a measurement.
{"formula": "CaZn2Sb2", "space_group": "P-3m1", "property": "lattice thermal conductivity", "of": {"temperature_K": 600}, "method": {"name": "the phonons' Boltzmann equation with three-phonon, four-phonon and isotope scattering, and wave-like tunnelling between branches, on forces from r²SCAN+rVV10", "program": "The DFT code, phono3py 4.13 and FourPhonon 1.3, with our own scripts for the force constants", "known_error": "In our tests near 300 K, some in PBEsol, crystals that were too anharmonic for this method or had imaginary modes came out at 0.3 to 4 times the measured value."}, "notes": ["Wavevectors q are in the reciprocal axes of the conventional cell.", "The values leave out spin–orbit coupling.", "The remaining notes are on the crystal's structure and ground state.", "With spin–orbit coupling a gap in r²SCAN+rVV10 is usually too narrow, so it needn't be nearer the real one than the gap without."], "caution": "Some of these results are doubtful; see the notes after them.", "structure": {"cell": {"a": 4.42, "c": 7.413}, "sites": [["Ca", "1a", 0, 0, 0], ["Zn", "2d", "1/3", "2/3", 0.3684], ["Sb", "2d", "1/3", "2/3", 0.7422]], "relaxed_in": "r²SCAN+rVV10", "starting_structure": "a measured one from the Crystallography Open Database"}, "values": {"conductivity_W_per_m_K": null}, "measured": ["The measured thermal conductivity of the lattice is 2.5 W/(m K), at 302 K (quoted on the web site rsc.org).", "Defects scatter too, so a real sample's value tends to lie below a perfect crystal's."], "ground_state": {"method": "r²SCAN+rVV10", "program": "dft", "energy_above_hull_meV_per_atom": 0, "magnetic_order": "none"}, "notes_on_the_results": {"notes": ["The conductivity isn't settled, since in displacements as large as thermal motion's at 600 K the cubic forces are 35.5% of the harmonic ones, and we trust force constants of the lattice at rest only up to 30%. Its phonons' widths are on average 6.8% of their frequencies. The fitted force constants give no imaginary phonon.", "The solution itself came to 1.44 W/(m K), as a mean over directions. That and the figures below may be far off, and count as no values. In our tests, crystals that were too anharmonic mostly came out at 0.4 to 0.9 times their measured conductivities, but CuI at 4 times. The force constants were fitted to the forces in 114 randomly displaced supercells, without the long-range forces of Born charges, for which the crystal's gap in r²SCAN+rVV10 is too narrow.", "By direction, the solution came to 1.78 W/(m K) in the plane of a and b, and 0.76 along c.", "The heat capacity is 1.64 MJ/(m³ K). In displacements as large as classical thermal motion's, the cubic forces are 35% of the harmonic ones. The strongest bonds set that figure, which says little of a loosely held atom. Over all the modes, most of which carry little heat, the phonons' widths are on average 6.8% of their frequencies. Four-phonon collisions make 30% of the scattering of those that carry the heat.", "Half of the heat is carried by phonons below 43 cm⁻¹, and nine tenths below 103, in a spectrum that reaches 212. Half is carried by free paths of over 9.8 nm, in modes that hold 2.1% of the heat capacity. Half is carried by phonons that are faster than 2.1 km/s, and half by those that live longer than 4.4 ps. These medians follow whichever modes still carry the heat, so more scattering can raise them. Those figures are of the mean over directions. In the worst one, half of the heat is carried by modes that hold 0.92% of the heat capacity, and the carriers' velocities have a median component that way of 1.1 km/s, and their lifetimes a median of 4.2 ps. In the best, those are 1.1%, 1.7 km/s and 4.4 ps.", "By frequency, in steps of 20 cm⁻¹ from zero, the shares of the heat are 10, 37, 27, 13, 2, 1, 3 and 3%, with 3% above 160. By branch, counted from the lowest at each wavevector, the first 6 carry 21, 33, 22, 8, 5 and 1%, and the other 9 together 9%.", "These are the 8 modes with the largest shares of the heat on this mesh of 2,601 wavevectors, each with its number of equivalent wavevectors, its frequency, speed and lifetime, and their joint share: branch 3 at q = (1/17, 0, 0), ×6, 22 cm⁻¹, 4.3 km/s, 24 ps, 4.9%; branch 2 at q = (1/17, 0, 0), ×6, 13 cm⁻¹, 2.4 km/s, 62 ps, 3.9%; branch 3 at q = (0, 1/17, 1/9), ×6, 24 cm⁻¹, 3.6 km/s, 14 ps, 1.9%; branch 2 at q = (1/17, 1/17, 1/9), ×12, 24 cm⁻¹, 2.5 km/s, 13 ps, 1.3%; branch 1 at q = (1/17, 1/17, 1/9), ×12, 20 cm⁻¹, 2.1 km/s, 18 ps, 1.3%; branch 3 at q = (1/17, 0, 1/9), ×6, 25 cm⁻¹, 3.8 km/s, 8.6 ps, 1.2%; branch 3 at q = (1/17, 1/17, 1/9), ×12, 38 cm⁻¹, 3.5 km/s, 6.1 ps, 1.2%; branch 3 at q = (0, 0, 1/9), ×2, 19 cm⁻¹, 3.8 km/s, 18 ps, 1.1%. The modes nearest Γ also stand for the longer waves that the mesh misses, so their shares, and those of the lowest frequencies, depend on the mesh. The four-phonon rates are sampled at random, so the lifetime and share of a mode that is scattered mostly that way can be far off.", "It would be 50% higher without four-phonon scattering, the same with one isotope of each element, and 2% lower by relaxation times, which treat every collision as resisting the flow. Tunnelling between modes gives 15% of it, or 0.21 W/(m K), which is left out of the shares of the heat above. Our own correction for the longest sound waves, which phono3py's mesh samples poorly, gives 6% of the conductivity. In grains of 100 nm, whose walls scatter every phonon, it is 1.25 W/(m K), or 87% as much. Of the heat in those grains, tunnelling aside, half is carried below 45 cm⁻¹ and nine tenths below 122, and the lowest three branches carry 73%. With the bulk crystal's tunnelling, the conductivity within such a grain is 1.53 W/(m K) along a, 1.53 along b and 0.68 along c. Tunnelling isn't calculated again for the mean values without four-phonon scattering, with one isotope of each element and in grains, but is held at 0.21 W/(m K).", "By the fitted force constants, the lowest optical mode at Γ is 44 cm⁻¹, moving the atoms mostly perpendicular to c, with 61% of its kinetic energy on Sb and 39% on Zn; and the lowest mode of the waves that double the cell, at A, is 6 cm⁻¹, moving the atoms mostly perpendicular to c, with 60% of its kinetic energy on Sb and 31% on Zn. Under 40 cm⁻¹ the fit can be off by tens of cm⁻¹, and can hide a weak instability.", "At 600 K its phonons are strongly damped. Heat then also shifts their frequencies, which is left out, and can change the value by a third or more.", "In its harmonic spectrum, by frozen waves, a mode at Γ or on the zone's boundary is too soft, beside the calculation's noise, to be sure of its frequency or that it's real.", "The remaining notes are on the crystal's structure and ground state.", "In r²SCAN+rVV10, a gap as narrow as this crystal's is often half the real one, or less."]}, "run_times": {"this_property": ["Drawing of randomly displaced supercells: 1 s on 4 vCPUs (AMD EPYC).", "r²SCAN+rVV10 single point, 118 runs: from 8 s (20 atoms, 3×3×3 k-mesh) to 38 s (30 atoms, 4×4×4 k-mesh) on 16 vCPUs (AMD EPYC), summing to 35 min.", "phono3py and FourPhonon, phonon Boltzmann transport with three-phonon scattering and randomly sampled four-phonon processes, after a fit of force constants to given forces (5 atoms, 2,601 three-phonon q-points): 3.1 min on 16 vCPUs (AMD EPYC).", "Together these used 10 vCPU-hours."]}}